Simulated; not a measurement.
{"property": "XPS core-level shifts at a defect", "host": "rhombohedral LaAlO₃", "formula": "LaAlO3", "space_group": "R-3c", "defect": "Ca on a site of La next to an interstitial H", "symbol": "Ca_La–H_i(0)", "charge": 0, "series": ["Core-level shifts of Ca in rhombohedral LaAlO₃", "Core-level shifts of the host's atoms around a guest on a site of La next to an interstitial H in rhombohedral LaAlO₃"], "method": "Every value is calculated by DFT, and not measured, in the plane-wave PAW program VASP 6.6.1. The cell has 160 sites, on a lattice from r²SCAN in our DFT code, with one mean-value k-point, a cutoff of 410 eV and the PAW files Al_GW, Ca_sv, H, La and O. The start is the lowest state of this charge in an earlier search of many sites, shapes and spins, in r²SCAN and HSE06. Its relaxation is in the meta-GGA r²SCAN, as a closed shell. That state's bonds, charges and core levels are used to choose at most three atoms, within 5.5 Å of the defect. On that structure, r²SCAN, the screened hybrid HSE06 and the GGA PBEsol give each one's binding energy as the difference of two total energies (ΔSCF), without and with a whole core hole. Its electron leaves the cell, the valence electrons relax, and the atoms and the other core electrons are held. The hole has no spin, and there is no spin–orbit coupling. Such an energy holds a constant of the PAW file, so only its shift is given, from a reference in the same supercell. Our own code aligns each cell with the perfect one by its far atoms' core levels, and takes out the potential of a charged defect's images, as Kumagai and Oba's point charges (Phys. Rev. B 89, 195205) in the crystal's calculated static permittivity. Bader charges are from critic2, with the smooth valence density summed in the whole density's basins, so they can differ from all-electron ones. The warm-ups start from neutral atoms' density, which in a charged cell draws a harmless warning from VASP's mixer (BRMIX).", "definitions": "A positive shift is to a higher binding energy. It's that between two peaks of one sample, with one Fermi level, in the limit of few defects. A defect that moves the Fermi level also moves all the peaks together, which isn't counted. A charged defect's own potential is counted, with no screening by free carriers or by a nearby defect of the other sign. The initial-state part is from the Kohn–Sham core level in the ground state, and the screening part is the rest, which is negative where the electrons screen the hole better than at the reference. The final state is the one that an SCF with a closed shell reached, and there are no satellites, widths or intensities. Few atoms lie beside a dilute defect, so a shift doesn't show that its peak could be seen. A small v is a vacancy.", "lab_check": "This method missed its lab check, whose mark was a mean miss of 25%. On 36 shifts of a host's atom with one or two known bonds changed, r²SCAN's mean miss was 0.63 eV, or 56% of the measured shifts' mean size (59% in HSE06 and 52% in PBEsol). Of the 34 that were measured at 0.3 eV or more, it gave 33 the right sign and 1 almost no shift, but it gave the smaller shift of Si–H in silicon the wrong sign. All are lines of O, C, Si, Ge or As, so no metal's line was checked, and none was measured at a lone defect in a bulk crystal. They are of the same bond at a surface, at an interface or in a film, where its strain, screening and charge differ. Our shift was too large in 13 of the 14 where our defect was charged (mostly O–H), and too small in 15 of the 22 where it was neutral. On 6 shifts between two forms of a guest, mostly in heavily doped or implanted samples, r²SCAN's mean miss was 2.55 eV (89%), with every sign right. Most of that miss is from two shifts in SiO₂ between forms of opposite charge, which it made about 2.5 times too large.", "known_error": "In our tests in r²SCAN, a cell about twice as large moved 35 shifts at 16 charged defects by a mean 0.02 eV (1.5% of their mean size) and at most 0.08, and 12 shifts at 6 neutral ones by a mean 0.04 eV (6%) and at most 0.15, at a deep defect in silicon. A cutoff of 600 eV with harder PAW files for the light elements moved 20 shifts by a mean 0.01 eV (0.7%). Like atoms' core levels in the perfect cells differ by up to 0.04 eV, and mostly by under 0.01, so a shift of under 0.1 eV means little. Searching 61 defects again, with three times the random moves, found a lower state at 7 of their 183 stable charges (4%).", "notes": ["A list of an atom's neighbours stops at twelve or fourteen, and may skip mere contacts, so more atoms can lie within its range of lengths.", "H has no core level.", "In our tests on a few gas molecules, the frozen core of this PAW file for Al put two Al 2p shifts a mean 0.15 eV (12%) off all-electron ΔSCF's in PySCF."], "lines": [{"line": "Ca 2p", "atom": "Ca1", "which": "the defect's own Ca", "neighbours_in_r²SCAN": "1 H at 2.26 Å, 11 O at 2.42 to 2.98 Å and 2 Al at 3.05 to 3.06 Å", "Bader_charge_in_r²SCAN_e": 1.59, "against": "the line of Ca_La(-1) in the same crystal", "shift_eV": {"r²SCAN": -0.08, "HSE06": -0.08, "PBEsol": -0.07}, "agreement_between_methods": "The three methods agree that it's within 0.1 eV of zero. They span 0.01 eV.", "parts_in_r²SCAN_eV": {"initial_state": -0.03, "screening": -0.05}, "alignment_and_images_included_in_r²SCAN_eV": 0.13, "reference_sites_in_r²SCAN": [{"neighbours": "12 O at 2.50 to 2.88 Å", "Bader_charge_e": 1.62}]}, {"line": "O 1s", "atom": "O3", "which": "an O that is bonded to H, and is on or near a site of its own, 1.0 Å from the nearest part of the defect", "neighbours_in_r²SCAN": "1 H at 0.99 Å, 2 Al at 1.95 to 2.05 Å and 3 La at 2.55 to 2.94 Å", "Bader_charge_in_r²SCAN_e": -1.5, "against": "the line of O in the perfect crystal", "shift_eV": {"r²SCAN": 2.24, "HSE06": 2.24, "PBEsol": 2.05}, "agreement_between_methods": "The three methods agree on the sign. They span 0.19 eV, or 9% of their mean size.", "parts_in_r²SCAN_eV": {"initial_state": 1.69, "screening": 0.55}, "alignment_and_images_included_in_r²SCAN_eV": -0.12, "reference_sites_in_r²SCAN": [{"neighbours": "2 Al at 1.90 Å and 4 La at 2.52 to 2.85 Å", "Bader_charge_e": -1.55}]}, {"line": "Al 2p", "atom": "Al5", "which": "of the Al at and around the defect, the one with the largest initial-state shift, which is on or near a site of its own, 2.0 Å from the nearest part of the defect", "neighbours_in_r²SCAN": "6 O at 1.82 to 2.05 Å", "Bader_charge_in_r²SCAN_e": 2.51, "against": "the line of Al in the perfect crystal", "shift_eV": {"r²SCAN": 0.22, "HSE06": 0.23, "PBEsol": 0.2}, "agreement_between_methods": "The three methods agree on the sign. They span 0.03 eV, or 14% of their mean size.", "parts_in_r²SCAN_eV": {"initial_state": 0.23, "screening": -0.01}, "alignment_and_images_included_in_r²SCAN_eV": -0.12, "reference_sites_in_r²SCAN": [{"neighbours": "6 O at 1.90 Å", "Bader_charge_e": 2.52}]}], "structure_in_r²SCAN": {"shape": "One Ca lies 0.30 Å from a 12-fold site of La, with 1 H at 2.26 Å and 11 O at 2.42 to 2.98 Å. One H lies between the sites, with 1 O at 0.99 Å. Those two atoms are 2.26 Å apart.", "largest_force_eV_per_Å": 0.02, "triplet_above_the_closed_shell_at_this_structure_and_k_point_eV": 4.62, "nearest_and_most_shifted_atoms": {"columns": "atom, x, y and z (Å from the defect's middle), Bader charge (e), and initial-state shift (eV; Al 2p, Ca 2p, La 3d and O 1s) from its own site in the perfect crystal, or for one of the defect's own atoms from its reference", "rows": ["Ca1 -0.767 0.168 0.812 +1.59 -0.03", "H2 0.767 -0.168 -0.812 +0.61 –", "O3 0.634 -0.778 -1.581 -1.50 +1.69", "O4 1.797 0.128 0.480 -1.56 +0.15", "Al5 2.189 -1.497 -0.462 +2.51 +0.23", "O6 -0.412 1.664 -1.601 -1.57 -0.11", "Al7 -0.641 0.169 -2.717 +2.52 +0.08", "O8 -1.843 2.331 0.615 -1.57 -0.16", "O9 -2.036 0.763 2.802 -1.56 -0.03", "O10 -1.820 -2.042 0.560 -1.57 -0.16", "La11 2.129 1.754 -1.620 +2.14 -0.04", "O12 -0.438 -1.426 2.779 -1.56 -0.06", "O13 0.657 1.047 2.762 -1.57 -0.10", "O14 0.892 -2.392 0.583 -1.56 -0.06", "O15 -3.422 0.139 0.582 -1.56 -0.04", "O16 3.331 -0.506 -1.611 -1.56 +0.02", "O17 -2.055 -0.507 -1.667 -1.56 -0.14", "O18 0.858 2.655 0.588 -1.56 -0.15", "O19 3.567 -2.021 0.604 -1.57 +0.16"]}, "references": {"Ca_La(-1)": "One Ca lies on a 12-fold site of La, with 12 O at 2.50 to 2.88 Å."}, "primitive_cell_Å": ["-2.6844 1.5498 4.3704", "-2.6844 -1.5498 -4.3704", "0.0000 -3.0997 4.3704"], "supercell_matrix": [[-1, 1, -1], [-1, 1, 3], [3, 1, -1]], "nearest_image_Å": 13.1}, "run_times": ["r²SCAN relaxation in VASP, with core levels and a triplet's single point, 2 runs (160 to 161 atoms): 1,234 to 3,038 s each on 16 vCPUs (AMD EPYC, Intel Xeon).", "r²SCAN relaxation of the perfect cell in VASP, with core levels (160 atoms): 335 s on 16 vCPUs (Intel Xeon).", "r²SCAN single point in VASP, and its Bader charges in critic2, 3 runs (160 to 161 atoms): 338 to 591 s each on 16 vCPUs (AMD EPYC, Intel Xeon).", "r²SCAN single points without a core hole and with each, in VASP, from a semilocal warm-up, 4 runs (160 to 161 atoms): 584 to 4,329 s each on 16 vCPUs (AMD EPYC, Intel Xeon).", "HSE06 single point without a core hole, in VASP, from a semilocal warm-up, 3 runs (160 to 161 atoms): 1,582 to 2,107 s each on 16 vCPUs (AMD EPYC).", "HSE06 single point with a core hole, in VASP, from a semilocal warm-up, 6 runs (160 to 161 atoms): 1,308 to 2,464 s each on 16 vCPUs (AMD EPYC, Intel Xeon).", "PBEsol single points without a core hole and with each, in VASP, from a semilocal warm-up, 4 runs (160 to 161 atoms): 307 to 888 s each on 16 vCPUs (AMD EPYC).", "PBEsol single point without a core hole, in VASP, from a semilocal warm-up (160 atoms): 353 s on 16 vCPUs (AMD EPYC)."]}